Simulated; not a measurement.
{"material": "amorphous TeO₂", "defect": "interstitial K", "method": "These results are calculated by density functional theory, in the hybrid HSE06 unless a key names another functional. The film is modelled by 6 periodic cells, with no surface, which were chosen from 8 for a low energy and a wide gap. First the learned potential PET-MAD-S 1.6 quenched them from the melt at about 50 K/ps, with springs to keep hot anions from pairing. r²SCAN then aged each by keeping whichever of over 100 local disturbances lowered it, and r²SCAN+rVV10 relaxed it to zero stress. Plain r²SCAN then relaxed its atoms once more. Each site is a random hollow of a cell. The film only relaxes about the defect, and isn't melted or annealed with it, so an impurity that was there during growth may be bonded otherwise. The search can move the defect by a bond or more, and to another place at each charge. Our plane-wave PAW DFT code relaxed each charge at fixed volume and spin, first in r²SCAN (500 eV) from distorted starts and from the neighbouring charges' structures, and then in HSE06 (450 eV) from the best of those, at Γ. Spin–orbit coupling and zero-point motion are left out. Charged cells have Kumagai and Oba's correction, and vertical levels that of Gake et al., both in our own code, with the film's dielectric constants from perturbation theory in r²SCAN, at Γ in one to three of its cells.", "known_error": "In our tests, mostly on vacancies, H and main-group guests in oxides and nitrides, a site's thermodynamic level in HSE06 moved by 0.05 eV in VASP at the same structures (root mean square), by 0.2 in a cell four times as large, and by 0.2 with 60% more starts, which moved a mean of six sites by 0.1. Most hardly moved, and a few by 1 eV or more. Those starts moved HSE06's vertical levels by 0.4 eV, and formation energies in both HSE06 and r²SCAN by 0.2, apart from two sites in Si₃N₄. Where we compared them, HSE06's gaps of such cells lay from about 1.5 eV under measured ones (SiO₂ and AlN) to about 1 over (Nb₂O₅), so whether a level near an edge is in a real film's gap isn't settled.", "check_against_measurements": "In HSE06, eleven vertical levels in amorphous oxides were 0.9 eV from measured absorption, photoemission and detrapping energies (root mean square), which misses our bar of 0.6, though an absorption also has the attraction that these leave out. The error in a change was 1.2 eV, against 2.1 for predicting none. HSE06's thermodynamic levels in two silicate glasses failed against redox potentials in melts: under 80% of pairs were in order, and changes were worse than predicting none. A melt compensates each charge and these cells don't, and the errors follow the defect's charge, by about 1 eV for each unit.", "definitions": "A level is the Fermi level at which two relaxed charges are equal in energy, whatever barrier lies between them. A vertical level keeps the atoms of its first charge, and has no attraction between electron and hole. Each method's edges are its own highest filled and lowest empty levels of the same cell with nothing added. They can be tail states, and they and the film's own traps can lie on the miscoordinated atoms that a fast quench leaves. U is the level at which a charge gains an electron less that at which it loses one. It is given only at sites where every carrier is on or beside the defect, and the spin on the K changes in both steps with no bond between anions made or broken, so its mean needn't be the difference of the mean levels. A carrier counts as spread if under about half of it lies in a sphere of 15 atoms' volume. So small a cell can't hold a shallow, hydrogen-like state. A state with no unpaired electron is spin-restricted. Each method has its own state of each charge, which is the lowest that it found, except that one with a spread carrier has to be 0.7 eV lower to count, and one with a carrier trapped elsewhere 0.5 eV. Charges that weren't tried can be lower, as the film itself can trap further carriers. A bond is any contact within 0.45 Å of the covalent radii's sum that no third atom bridges at over 80°. Formation energies have the Fermi level at the method's own valence edge, and exchange atoms with bcc K. They leave out what the glass itself gained, where undoing the defect shows a gain. If the K held all the change, its formal valence would be the charge. An atom's spin or share is that in its Voronoi cell.", "charges_tried": ["+1", "0"], "site": "2 of 6", "place_angstrom": [5.26, 5.85, 10.02], "the_host_cells_atoms_by_number_of_bonds_in_r2scan": {"O": {"1": 3, "2": 61, "3": 4}, "Te": {"3": 4, "4": 23, "5": 7}}, "structure_before_relaxing_made_from_the_r2scan_host": {"lattice_angstrom": [[11.875, -0.274, -0.096], [-0.276, 11.321, -0.369], [-0.094, -0.368, 12.148]], "positions_angstrom": {"O1": [9.17, 8.44, 3.34], "O2": [10.8, 4.76, 4.4], "O3": [7.98, 9.29, 10.76], "O4": [1.72, 1.35, 4.71], "O5": [10.44, 8.82, 9.7], "O6": [8.08, 7.05, 5.63], "O7": [1.74, 7.91, 6.35], "O8": [5.51, 1.97, 8.51], "O9": [10.52, 5.66, -0.03], "O10": [5.07, 6.72, 0.19], "O11": [6.28, 2.93, 11.0], "O12": [9.37, 10.06, 1.0], "O13": [4.17, 10.46, 2.33], "O14": [7.7, 7.61, 0.22], "O15": [1.58, 10.62, 2.7], "O16": [9.9, 0.14, 11.17], "O17": [0.99, 3.22, 6.39], "O18": [2.23, 3.52, 2.5], "O19": [8.88, -0.44, 8.78], "O20": [7.36, 4.9, 0.74], "O21": [0.76, 5.77, 2.8], "O22": [0.25, 9.66, 0.37], "O23": [8.53, 2.53, 0.25], "O24": [11.3, 3.49, 1.81], "O25": [9.16, 2.51, 4.29], "O26": [6.37, 0.88, 1.3], "O27": [0.35, 1.1, 0.58], "O28": [8.55, 2.21, 9.59], "O29": [0.3, 5.45, 7.47], "O30": [3.61, 11.14, 4.86], "O31": [8.28, 4.85, 3.25], "O32": [1.96, 0.86, 10.49], "O33": [6.3, 7.31, 8.41], "O34": [2.4, 10.84, -0.3], "O35": [9.06, -0.07, 3.71], "O36": [6.24, 4.85, 7.01], "O37": [5.52, 9.55, 0.29], "O38": [9.56, 2.47, 6.93], "O39": [11.2, 7.95, 7.11], "O40": [9.17, 9.71, 5.78], "O41": [3.91, 3.78, 5.82], "O42": [6.52, 9.47, 6.56], "O43": [0.54, 4.77, 10.27], "O44": [11.07, 10.39, 7.67], "O45": [6.29, 0.84, 3.87], "O46": [3.74, 2.68, 10.6], "O47": [1.04, 10.4, 5.82], "O48": [3.45, 1.93, 0.84], "O49": [1.85, 7.15, 0.04], "O50": [6.03, 10.06, 9.38], "O51": [10.93, 2.6, 11.46], "O52": [3.94, 6.44, 6.24], "O53": [4.9, 3.08, 2.72], "O54": [6.54, 3.3, 4.79], "O55": [8.67, 6.76, 9.83], "O56": [5.05, 7.75, 4.2], "O57": [4.21, 10.77, 7.48], "O58": [4.13, 5.55, 2.65], "O59": [2.5, 7.72, 3.89], "O60": [6.91, 4.81, 9.49], "O61": [3.84, 7.98, 10.49], "O62": [1.45, 7.14, 9.38], "O63": [10.05, 4.32, 8.85], "O64": [6.67, 6.88, 2.59], "O65": [2.94, 1.52, 7.27], "O66": [0.37, 8.28, 2.51], "O67": [1.61, 5.4, 5.06], "O68": [11.09, 0.78, 5.24], "Te69": [2.08, 4.7, 6.76], "Te70": [0.09, 4.82, 0.13], "Te71": [6.03, 10.66, 1.96], "Te72": [0.67, 7.16, 4.13], "Te73": [8.23, 6.32, 1.64], "Te74": [4.78, 7.26, 2.29], "Te75": [3.58, 8.12, 5.48], "Te76": [1.05, 1.15, 6.46], "Te77": [11.56, 5.77, 9.03], "Te78": [0.85, 9.36, 7.4], "Te79": [3.68, 0.81, 11.28], "Te80": [3.72, 3.85, 1.44], "Te81": [10.1, 9.98, 2.67], "Te82": [9.26, 0.92, 5.47], "Te83": [10.19, 2.45, 8.7], "Te84": [7.76, 8.7, 4.92], "Te85": [10.34, 1.6, 0.57], "Te86": [5.13, 3.48, 9.51], "Te87": [4.66, 0.97, 6.77], "Te88": [5.34, 4.9, 5.34], "Te89": [9.64, 9.16, 7.8], "Te90": [7.59, 5.99, 8.17], "Te91": [9.02, 4.38, 4.88], "Te92": [9.47, 8.36, -1.06], "Te93": [6.72, 2.46, 2.99], "Te94": [8.04, -0.22, 10.44], "Te95": [0.83, -0.55, 11.47], "Te96": [0.47, 3.98, 3.51], "Te97": [8.08, 3.63, 11.23], "Te98": [1.73, 9.13, 1.4], "Te99": [5.32, 9.12, 7.94], "Te100": [5.81, 7.73, 11.31], "Te101": [2.72, 6.45, 10.64], "Te102": [3.21, 0.54, 3.6], "K103": [5.26, 5.85, 10.02]}}, "gap_in_hse06_ev": 3.9, "gap_in_r2scan_ev": 3.06, "levels": [{"charges": "+1/0", "above_valence_edge_in_hse06_ev": 3.05, "below_conduction_edge_in_hse06_ev": 0.85, "above_valence_edge_in_r2scan_ev": 2.5, "notes_on_hse06": ["Here a carrier lies mainly on the film's atoms beyond the defect's first neighbours at charge 0, in a trap that the film has anyway or that the defect made."]}], "states_in_hse06": [{"charge": "+1", "unpaired_electrons": 0, "lowest_of_the_charges_tried_at_fermi_levels": "below 3.05 eV", "formation_energy_in_r2scan_ev": -2.74, "correction_included_in_hse06_ev": 0.22, "bonds_of_the_added_K": "O at 2.42, O at 2.54, O at 2.69, O at 2.75, O at 2.95, O at 2.98, Te at 3.25 Å", "unpaired_electrons_tried_in_either_method": [0], "starts": {"HSE06": 1, "r²SCAN": 7}, "largest_force_ev_per_angstrom": 0.052, "relaxed_positions_of_atoms_that_moved_over_0.15_angstrom": {"O6": [8.24, 7.08, 5.66], "O9": [10.32, 5.57, 0.08], "O12": [9.26, 9.96, 1.0], "O22": [0.18, 9.77, 0.47], "O33": [6.58, 7.48, 8.29], "O42": [6.58, 9.67, 6.46], "O49": [1.5, 7.33, 0.1], "O50": [6.1, 10.25, 9.28], "O52": [3.89, 6.47, 6.08], "O60": [6.78, 4.99, 9.51], "O61": [3.74, 7.82, 10.65], "O62": [1.59, 6.92, 9.36], "Te70": [-0.04, 4.83, 0.25], "Te84": [7.92, 8.69, 4.9], "Te86": [5.15, 3.33, 9.56], "Te99": [5.45, 9.29, 7.85], "Te101": [2.54, 6.39, 10.92], "K103": [4.35, 6.27, 8.46]}}, {"charge": "0", "unpaired_electrons": 1, "carriers": "some trapped elsewhere in the film", "lowest_of_the_charges_tried_at_fermi_levels": "above 3.05 eV", "formation_energy_in_r2scan_ev": -0.24, "bonds_of_the_added_K": "O at 2.42, O at 2.54, O at 2.67, O at 2.75, O at 2.91, O at 3.03, Te at 3.24 Å", "atoms_with_most_spin": [{"atom": "Te80", "spin": 0.57, "from_the_added_atom_angstrom": 5.8, "bonds": "O at 1.94, O at 2.06, O at 2.14, O at 2.19 Å"}, {"atom": "O53", "spin": 0.15, "from_the_added_atom_angstrom": 6.5, "bonds": "Te at 1.86, Te at 2.19 Å"}], "unpaired_electrons_tried_in_either_method": [1], "starts": {"HSE06": 2, "r²SCAN": 14}, "largest_force_ev_per_angstrom": 0.025, "relaxed_positions_of_atoms_that_moved_over_0.15_angstrom": {"O6": [8.23, 7.1, 5.64], "O9": [10.32, 5.51, 0.11], "O18": [2.32, 3.49, 2.73], "O22": [0.18, 9.73, 0.47], "O33": [6.6, 7.49, 8.28], "O42": [6.58, 9.67, 6.46], "O48": [3.25, 1.96, 0.87], "O49": [1.5, 7.33, 0.06], "O50": [6.08, 10.26, 9.27], "O52": [3.87, 6.46, 6.11], "O53": [4.81, 2.95, 2.93], "O60": [6.79, 5.0, 9.5], "O61": [3.73, 7.81, 10.62], "O62": [1.57, 6.93, 9.35], "Te79": [3.65, 0.73, 11.44], "Te86": [5.15, 3.31, 9.57], "Te99": [5.44, 9.28, 7.85], "Te101": [2.54, 6.38, 10.9], "K103": [4.38, 6.25, 8.46]}}]}